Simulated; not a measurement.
{"series": "Loss of Cp from TiCpZ3 as a radical, in the gas", "what_changes": "the ligand Z, which stays", "about": "These values are gathered from the members' own records, and the series may have further members that aren't given here. A pair of members is compared in the methods that have both. The methods disagree on it if two put it in opposite orders, each by more than any stated margin, and it's otherwise too close to tell if one is within that margin. Signs are counted likewise. A percentage is null where the mean size is within the margin. Agreement between methods doesn't show that they're right.", "quantities": [{"quantity": "the reaction's enthalpy at 298 K, in kJ/mol", "methods_and_checks": ["Single points, in Gaussian bases, on PBE0-D3(BJ) structures, with shared vibrational and spin–orbit terms. CCSD(T) is in a triple-zeta basis, with MP2's correction to quadruple zeta. A member may never have been made. The check that follows covers only the members that are marked as within it. On 30 measured transition metals' bond enthalpies (nearly all to F, Cl or methyl, and none of them to Zr or Hf), ωB97M-V is off by a mean of 18 kJ/mol (4.8%), and passes the marks that were set beforehand."], "members": [{"member": "TiCpCl3 (Z = Cl)", "note": "ωB97M-V's reaction energy is 40 kJ/mol below CCSD(T)'s 346 (both electronic), so the main value is unsure.", "ωB97M-V": 289.5, "PBE0-D3(BJ)": 301.6, "r²SCAN-D4": 314.2, "ωB97M(2)": 332.1, "CCSD(T)": 329.9}, {"member": "TiCp(NMe2)3 (Z = NMe2, dimethylamido)", "note": "ωB97M-V's reaction energy is 40 kJ/mol below CCSD(T)'s 379 (both electronic), so the main value is unsure.", "ωB97M-V": 323.7, "PBE0-D3(BJ)": 323.5, "r²SCAN-D4": 332.7, "ωB97M(2)": 364.3, "CCSD(T)": 363.8}, {"member": "TiCp(OMe)3 (Z = OMe, methoxo)", "note": "ωB97M-V's reaction energy is 27 kJ/mol below CCSD(T)'s 324 (both electronic), so the main value is unsure.", "ωB97M-V": 282.5, "PBE0-D3(BJ)": 288.3, "r²SCAN-D4": 305.4, "ωB97M(2)": 310.7, "CCSD(T)": 309.9}], "agreement": {"margin": 4.0, "all methods": {"on_each_member's_sign": {"agree": 3, "disagree": 0}, "on_each_pair's_order": {"agree": 3, "disagree": 0}}, "PBE0-D3(BJ) against ωB97M-V": {"on_each_member's_sign": {"agree": 3, "disagree": 0}, "on_each_pair's_order": {"agree": 3, "disagree": 0}, "mean_difference": 5.9, "mean_absolute_difference_as_percent_of_the_mean_size": 2.0, "mean_absolute_difference_in_changes_between_members_as_percent_of_their_mean_size": 29.9}, "r²SCAN-D4 against ωB97M-V": {"on_each_member's_sign": {"agree": 3, "disagree": 0}, "on_each_pair's_order": {"agree": 3, "disagree": 0}, "mean_difference": 18.9, "mean_absolute_difference_as_percent_of_the_mean_size": 6.3, "mean_absolute_difference_in_changes_between_members_as_percent_of_their_mean_size": 38.1}, "ωB97M(2) against ωB97M-V": {"on_each_member's_sign": {"agree": 3, "disagree": 0}, "on_each_pair's_order": {"agree": 3, "disagree": 0}, "mean_difference": 37.1, "mean_absolute_difference_as_percent_of_the_mean_size": 12.4, "mean_absolute_difference_in_changes_between_members_as_percent_of_their_mean_size": 35.0}, "CCSD(T) against ωB97M-V": {"on_each_member's_sign": {"agree": 3, "disagree": 0}, "on_each_pair's_order": {"agree": 3, "disagree": 0}, "mean_difference": 36.0, "mean_absolute_difference_as_percent_of_the_mean_size": 12.0, "mean_absolute_difference_in_changes_between_members_as_percent_of_their_mean_size": 31.6}}}]}